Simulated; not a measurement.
{"material": "amorphous Hf₀.₆Ta₀.₄O₂.₂ on Ga₂AsP", "family": "amorphous insulators on silicon, germanium and other cubic channels", "design": {"channel": "Ga2AsP", "host": "Hf", "guest": "Ta", "share": 0.4, "nitrogen": 0}, "what": "one periodic stack of amorphous Hf₀.₆Ta₀.₄O₂.₂ and Ga₂AsP(001), with two interfaces", "formula": "Ga48Hf21Ta14As20O89P20", "method": "A stack is periodic, with two abrupt interfaces on Ga₂AsP(001), and has no native oxide, interlayer, hydrogen or fixed charge. Both of the channel's faces end in Ga. The insulator has just enough extra anions to take the electrons of the faces' cut bonds. The channel is an unstrained, ordered cell of eight atoms, and not a random alloy. The insulator was melted and quenched between the faces by the learned potential PET-MAD, with every mass set to 25 u, under restraints that keep the channel whole, its back bonds free of anions, the anions apart and the film unpolarised. Then r²SCAN relaxed it for up to about eight steps at one k-point, with the channel's inner planes held, and lined up the two sides by the potentials at their atoms. The insulator's edges are medians over 6 cells of the glass alone, which PET-MAD quenched and r²SCAN relaxed. They are from PBE0 with 1/ε∞ of exact exchange, in one snapshot of PET-MAD's zero-point and 300 K vibrations. The channel's edges are HSE06's at r²SCAN's lattice, with the valence edge raised as spin–orbit coupling raises r²SCAN's. The code is our DFT code, but for the channel's lattice and spin–orbit shift and the glass's ε∞, which are VASP's.", "check_against_measurements": {"summary": "This method failed its check, against internal photoemission from one group on 12 channels and photoemission from seven groups on silicon. Between channels, a change in the insulator's conduction edge over the channel's valence edge was 0.68 eV off (root mean square), where 0.5 was allowed and predicting no change gives 0.70. A change of insulator was 0.69 eV off for electrons, against 0.64, and 0.87 for holes, against 0.92. Without silica, both were about twice as far off as predicting no change. Against internal photoemission, the conduction edges of insulators other than silica lay 0.5 eV too low on silicon, on average, and 0.5 eV too high on germanium. Barriers for holes were 0.7 eV too high on average, and Al₂O₃'s and HfO₂'s on silicon 0.9 to 2.3 eV too high. Nine of the alloy channels weren't compared, SiGe among them. The channel's gap, which the barrier for electrons subtracts, is unchecked, as are the density, the permittivity and the bonds.", "properties": {}}, "caveats": ["The potential feels no long-range field, and it sets where the ions near the interface end up, and so the interface's dipole. Melting eight pairs again in r²SCAN moved their mean barriers by up to 0.7 eV, and the standard errors leave that out.", "A stack has a gap if r²SCAN gives it over 0.3 eV at its one k-point. The others are averaged in, and the mean is unsound if they are the majority.", "By our own rule, a cell is partly crystallised if its cations' strongest Bragg peak is over half a perfect crystal's. Glassy ones have 0.15 to 0.4 of it, and some lie between.", "The hybrid's gaps of these glasses can miss those of real films by about 2 eV either way. Silica's is 9.9 eV against a measured 8.9 (Afanas'ev and Stesmans, 2000)."], "this_stack": {"electron_barrier_ev": 1.525, "hole_barrier_ev": 2.571, "r2scan_gap_at_one_k_point_ev": 1.988}, "mean_of_all_stacks": {"electron_barrier_ev": 1.275, "hole_barrier_ev": 2.821, "percent_with_a_gap": 90.0}, "partly_crystallised": false, "strongest_bragg_peak_of_the_cations": 0.282, "mean_atom_of_the_channel_faces": {"bonds_to_insulator_anions": 2.0, "bonds_to_insulator_cations": 0.0, "bonds_along_the_face": 0.0, "share_with_under_four_bonds": 0.0}, "largest_force_left_ev_angstrom": 0.09, "quench_ps": 13.8, "structure_from_learned_potential": {"lattice_angstrom": [[11.115, 0.0, 0.0], [0.0, 11.115, 0.0], [0.0, 0.0, 30.295]], "sites_fractional": [["Ga", 0.0268, 0.036, 0.4604], ["Ga", 0.248, 0.2284, 0.458], ["Ga", 0.0191, 0.521, 0.4621], ["Ga", 0.2211, 0.7413, 0.4567], ["Ga", 0.5216, 0.0121, 0.4583], ["Ga", 0.7003, 0.2523, 0.4687], ["Ga", 0.5231, 0.5213, 0.4607], ["Ga", 0.7385, 0.7263, 0.4518], ["P", 0.1328, 0.3801, 0.4179], ["As", 0.3783, 0.1159, 0.4102], ["P", 0.1182, 0.8834, 0.4131], ["As", 0.372, 0.6264, 0.4146], ["P", 0.6172, 0.3781, 0.4137], ["As", 0.8634, 0.1385, 0.4221], ["P", 0.6218, 0.8694, 0.4135], ["As", 0.8806, 0.6152, 0.4088], ["Ga", 0.0007, 0.2546, 0.3717], ["Ga", 0.2443, 0.9979, 0.366], ["Ga", 0.0037, 0.7519, 0.3665], ["Ga", 0.2473, 0.4983, 0.3678], ["Ga", 0.5021, 0.2491, 0.3668], ["Ga", 0.7498, 0.003, 0.3703], ["Ga", 0.499, 0.7503, 0.367], ["Ga", 0.7438, 0.4952, 0.3663], ["P", 0.125, 0.125, 0.321], ["As", 0.375, 0.375, 0.321], ["P", 0.125, 0.625, 0.321], ["As", 0.375, 0.875, 0.321], ["P", 0.625, 0.125, 0.321], ["As", 0.875, 0.375, 0.321], ["P", 0.625, 0.625, 0.321], ["As", 0.875, 0.875, 0.321], ["Ga", 0.0044, 0.0, 0.2752], ["Ga", 0.2456, 0.25, 0.2752], ["Ga", 0.0044, 0.5, 0.2752], ["Ga", 0.2456, 0.75, 0.2752], ["Ga", 0.5044, 0.0, 0.2752], ["Ga", 0.7456, 0.25, 0.2752], ["Ga", 0.5044, 0.5, 0.2752], ["Ga", 0.7456, 0.75, 0.2752], ["P", 0.125, 0.375, 0.2293], ["As", 0.375, 0.125, 0.2293], ["P", 0.125, 0.875, 0.2293], ["As", 0.375, 0.625, 0.2293], ["P", 0.625, 0.375, 0.2293], ["As", 0.875, 0.125, 0.2293], ["P", 0.625, 0.875, 0.2293], ["As", 0.875, 0.625, 0.2293], ["Ga", 0.0044, 0.25, 0.1834], ["Ga", 0.2456, 0.0, 0.1834], ["Ga", 0.0044, 0.75, 0.1834], ["Ga", 0.2456, 0.5, 0.1834], ["Ga", 0.5044, 0.25, 0.1834], ["Ga", 0.7456, 0.0, 0.1834], ["Ga", 0.5044, 0.75, 0.1834], ["Ga", 0.7456, 0.5, 0.1834], ["P", 0.125, 0.125, 0.1376], ["As", 0.375, 0.375, 0.1376], ["P", 0.125, 0.625, 0.1376], ["As", 0.375, 0.875, 0.1376], ["P", 0.625, 0.125, 0.1376], ["As", 0.875, 0.375, 0.1376], ["P", 0.625, 0.625, 0.1376], ["As", 0.875, 0.875, 0.1376], ["Ga", 0.0118, 0.998, 0.0901], ["Ga", 0.2496, 0.2433, 0.0896], ["Ga", 0.008, 0.5001, 0.0903], ["Ga", 0.2446, 0.7493, 0.089], ["Ga", 0.5052, 0.0012, 0.0922], ["Ga", 0.7438, 0.2509, 0.0932], ["Ga", 0.4991, 0.5063, 0.0933], ["Ga", 0.7537, 0.741, 0.0925], ["P", 0.1261, 0.3708, 0.0429], ["As", 0.3941, 0.1318, 0.0432], ["P", 0.1348, 0.8763, 0.0395], ["As", 0.3732, 0.6195, 0.0412], ["P", 0.6255, 0.3872, 0.0508], ["As", 0.8762, 0.1292, 0.0487], ["P", 0.6258, 0.8643, 0.0503], ["As", 0.8835, 0.6258, 0.0423], ["Ga", 0.9723, 0.2798, 0.0008], ["Ga", 0.2897, 0.986, 0.9979], ["Ga", 0.979, 0.781, 0.9962], ["Ga", 0.2621, 0.4729, 0.9953], ["Ga", 0.507, 0.2886, 0.999], ["Ga", 0.7525, 0.9856, 0.0102], ["Ga", 0.5322, 0.7256, 0.0026], ["Ga", 0.7432, 0.499, 0.0008], ["Ta", 0.3855, 0.8464, 0.5524], ["O", 0.8272, 0.8225, 0.487], ["O", 0.0352, 0.6816, 0.8356], ["O", 0.8743, 0.1277, 0.793], ["Ta", 0.593, 0.3806, 0.6865], ["O", 0.0008, 0.484, 0.8771], ["O", 0.1294, 0.3383, 0.6129], ["O", 0.8623, 0.8947, 0.9793], ["O", 0.6375, 0.1893, 0.8273], ["O", 0.1838, 0.117, 0.7742], ["O", 0.8125, 0.6549, 0.779], ["Hf", 0.9593, 0.7799, 0.5232], ["O", 0.2336, 0.5479, 0.8561], ["O", 0.4613, 0.1365, 0.9206], ["Ta", 0.7593, 0.0777, 0.8317], ["O", 0.4743, 0.5101, 0.7919], ["Hf", 0.7522, 0.2463, 0.5878], ["O", 0.7198, 0.3394, 0.522], ["Hf", 0.9408, 0.6988, 0.624], ["O", 0.9286, 0.4697, 0.5091], ["O", 0.3574, 0.2537, 0.5055], ["O", 0.0971, 0.7795, 0.6572], ["O", 0.7585, 0.5267, 0.902], ["Hf", 0.1034, 0.6318, 0.9052], ["O", 0.718, 0.4907, 0.7247], ["Hf", 0.5279, 0.8486, 0.8078], ["O", 0.4422, 0.3355, 0.6657], ["O", 0.0137, 0.1003, 0.7244], ["O", 0.4642, 0.9239, 0.8671], ["O", 0.1557, 0.3391, 0.7903], ["Ta", 0.3271, 0.4027, 0.544], ["O", 0.0362, 0.5752, 0.5954], ["Hf", 0.2013, 0.9144, 0.6291], ["O", 0.365, 0.7571, 0.8235], ["O", 0.9093, 0.9314, 0.8409], ["Ta", 0.7602, 0.5129, 0.5384], ["O", 0.9467, 0.2216, 0.5602], ["O", 0.3478, 0.2654, 0.5868], ["O", 0.1581, 0.9037, 0.8152], ["Hf", 0.1439, 0.6395, 0.699], ["O", 0.4585, 0.9734, 0.5139], ["O", 0.967, 0.8515, 0.5861], ["O", 0.7003, 0.2984, 0.6502], ["Hf", 0.0254, 0.0167, 0.7885], ["O", 0.3163, 0.9284, 0.6776], ["O", 0.1389, 0.1331, 0.4835], ["Ta", 0.2733, 0.8812, 0.8572], ["O", 0.211, 0.7797, 0.8992], ["O", 0.8309, 0.3605, 0.9794], ["O", 0.5965, 0.6828, 0.8353], ["Hf", 0.6519, 0.6748, 0.9037], ["O", 0.9907, 0.9713, 0.5173], ["Hf", 0.4122, 0.5899, 0.8511], ["O", 0.9557, 0.6086, 0.6843], ["O", 0.8495, 0.6595, 0.5538], ["Ta", 0.1006, 0.1149, 0.9145], ["O", 0.5932, 0.139, 0.4873], ["Ta", 0.278, 0.3653, 0.6423], ["O", 0.5154, 0.7799, 0.6643], ["Hf", 0.5384, 0.3351, 0.8098], ["O", 0.2175, 0.2712, 0.8956], ["O", 0.3216, 0.7807, 0.5015], ["O", 0.7561, 0.7121, 0.6351], ["O", 0.4204, 0.9003, 0.9708], ["Ta", 0.4144, 0.8265, 0.7124], ["O", 0.6832, 0.94, 0.8098], ["Hf", 0.2229, 0.1998, 0.8307], ["O", 0.2175, 0.248, 0.688], ["O", 0.3958, 0.2414, 0.8339], ["O", 0.9208, 0.4452, 0.8008], ["O", 0.6651, 0.0736, 0.9692], ["Hf", 0.8625, 0.8854, 0.9094], ["O", 0.2918, 0.7187, 0.724], ["Hf", 0.0952, 0.4977, 0.8152], ["O", 0.0749, 0.5784, 0.7563], ["O", 0.6687, 0.8476, 0.9249], ["O", 0.6051, 0.3034, 0.9487], ["O", 0.9644, 0.8567, 0.7642], ["O", 0.8375, 0.4202, 0.5873], ["O", 0.4797, 0.423, 0.8718], ["O", 0.6698, 0.5917, 0.4848], ["O", 0.4397, 0.9351, 0.7596], ["Hf", 0.3957, 0.2933, 0.9064], ["O", 0.9841, 0.3553, 0.7196], ["Hf", 0.443, 0.1372, 0.5498], ["O", 0.3505, 0.9997, 0.5847], ["O", 0.0566, 0.1369, 0.8506], ["Hf", 0.5303, 0.9765, 0.9276], ["O", 0.4405, 0.4855, 0.5108], ["O", 0.3319, 0.4873, 0.5978], ["O", 0.6465, 0.6253, 0.9737], ["Hf", 0.6341, 0.5902, 0.7752], ["O", 0.2036, 0.0866, 0.9625], ["O", 0.7757, 0.0568, 0.8959], ["O", 0.3748, 0.3669, 0.9699], ["O", 0.2516, 0.793, 0.5859], ["Hf", 0.0214, 0.4123, 0.5685], ["Hf", 0.8982, 0.5056, 0.7351], ["O", 0.59, 0.185, 0.578], ["O", 0.8117, 0.2829, 0.8796], ["Ta", 0.9645, 0.0561, 0.5735], ["Ta", 0.907, 0.7683, 0.8126], ["O", 0.0811, 0.6742, 0.4855], ["O", 0.2263, 0.4986, 0.677], ["O", 0.5658, 0.5409, 0.6627], ["O", 0.8135, 0.0708, 0.5986], ["O", 0.0236, 0.9693, 0.9165], ["O", 0.9725, 0.2016, 0.9461], ["O", 0.8107, 0.746, 0.8689], ["O", 0.5487, 0.7352, 0.7515], ["O", 0.4753, 0.6552, 0.9073], ["O", 0.5643, 0.3181, 0.7439], ["O", 0.1692, 0.4265, 0.5257], ["Ta", 0.8337, 0.4361, 0.8587], ["Ta", 0.5992, 0.6711, 0.6247], ["O", 0.9776, 0.7326, 0.9368], ["O", 0.2539, 0.0453, 0.8756], ["O", 0.1754, 0.5509, 0.9542], ["O", 0.6354, 0.5523, 0.5768], ["Ta", 0.1032, 0.2363, 0.7315], ["Hf", 0.7581, 0.2191, 0.9395], ["O", 0.6927, 0.4463, 0.8194], ["O", 0.5144, 0.7601, 0.576], ["O", 0.0919, 0.0515, 0.6127]]}, "structure_after_r2scan": {"lattice_angstrom": [[11.115, 0.0, 0.0], [0.0, 11.115, 0.0], [0.0, 0.0, 30.295]], "sites_fractional": [["Ga", 0.025, 0.0348, 0.4596], ["Ga", 0.2464, 0.2293, 0.4574], ["Ga", 0.0189, 0.5201, 0.4626], ["Ga", 0.2204, 0.7413, 0.4568], ["Ga", 0.5211, 0.0115, 0.4584], ["Ga", 0.7012, 0.2516, 0.468], ["Ga", 0.5218, 0.5201, 0.4602], ["Ga", 0.7371, 0.7255, 0.4516], ["P", 0.1324, 0.3805, 0.4177], ["As", 0.3784, 0.1162, 0.4103], ["P", 0.118, 0.883, 0.4129], ["As", 0.3711, 0.6267, 0.4146], ["P", 0.6167, 0.3778, 0.4132], ["As", 0.8627, 0.1384, 0.4215], ["P", 0.6206, 0.8685, 0.4134], ["As", 0.8802, 0.6143, 0.409], ["Ga", 0.0009, 0.2537, 0.3715], ["Ga", 0.2443, 0.9981, 0.3661], ["Ga", 0.0034, 0.7511, 0.3667], ["Ga", 0.2469, 0.4985, 0.3676], ["Ga", 0.5023, 0.2486, 0.3667], ["Ga", 0.7489, 0.0023, 0.3703], ["Ga", 0.4987, 0.7496, 0.3668], ["Ga", 0.7432, 0.495, 0.3663], ["P", 0.125, 0.125, 0.321], ["As", 0.375, 0.375, 0.321], ["P", 0.125, 0.625, 0.321], ["As", 0.375, 0.875, 0.321], ["P", 0.625, 0.125, 0.321], ["As", 0.875, 0.375, 0.321], ["P", 0.625, 0.625, 0.321], ["As", 0.875, 0.875, 0.321], ["Ga", 0.0044, 0.0, 0.2752], ["Ga", 0.2456, 0.25, 0.2752], ["Ga", 0.0044, 0.5, 0.2752], ["Ga", 0.2456, 0.75, 0.2752], ["Ga", 0.5044, 0.0, 0.2752], ["Ga", 0.7456, 0.25, 0.2752], ["Ga", 0.5044, 0.5, 0.2752], ["Ga", 0.7456, 0.75, 0.2752], ["P", 0.125, 0.375, 0.2293], ["As", 0.375, 0.125, 0.2293], ["P", 0.125, 0.875, 0.2293], ["As", 0.375, 0.625, 0.2293], ["P", 0.625, 0.375, 0.2293], ["As", 0.875, 0.125, 0.2293], ["P", 0.625, 0.875, 0.2293], ["As", 0.875, 0.625, 0.2293], ["Ga", 0.0044, 0.25, 0.1834], ["Ga", 0.2456, 0.0, 0.1834], ["Ga", 0.0044, 0.75, 0.1834], ["Ga", 0.2456, 0.5, 0.1834], ["Ga", 0.5044, 0.25, 0.1834], ["Ga", 0.7456, 0.0, 0.1834], ["Ga", 0.5044, 0.75, 0.1834], ["Ga", 0.7456, 0.5, 0.1834], ["P", 0.125, 0.125, 0.1376], ["As", 0.375, 0.375, 0.1376], ["P", 0.125, 0.625, 0.1376], ["As", 0.375, 0.875, 0.1376], ["P", 0.625, 0.125, 0.1376], ["As", 0.875, 0.375, 0.1376], ["P", 0.625, 0.625, 0.1376], ["As", 0.875, 0.875, 0.1376], ["Ga", 0.0118, 0.9984, 0.0903], ["Ga", 0.2483, 0.2432, 0.0896], ["Ga", 0.0074, 0.5006, 0.0902], ["Ga", 0.2449, 0.7469, 0.0893], ["Ga", 0.5057, 0.0013, 0.0925], ["Ga", 0.7437, 0.2509, 0.093], ["Ga", 0.4985, 0.507, 0.0927], ["Ga", 0.7522, 0.7414, 0.0924], ["P", 0.1244, 0.3706, 0.0431], ["As", 0.393, 0.1297, 0.0427], ["P", 0.134, 0.8736, 0.0401], ["As", 0.3726, 0.6196, 0.0409], ["P", 0.6238, 0.3859, 0.0499], ["As", 0.8759, 0.129, 0.0482], ["P", 0.6247, 0.8648, 0.0506], ["As", 0.8815, 0.6257, 0.0418], ["Ga", 0.9694, 0.2808, 0.0006], ["Ga", 0.2905, 0.9787, 0.9989], ["Ga", 0.9779, 0.7808, 0.9959], ["Ga", 0.2612, 0.472, 0.9957], ["Ga", 0.5043, 0.2859, 0.9985], ["Ga", 0.7516, 0.9852, 0.0101], ["Ga", 0.52, 0.7389, 0.0005], ["Ga", 0.737, 0.5032, 0.0002], ["Ta", 0.3853, 0.8455, 0.5525], ["O", 0.8231, 0.8237, 0.4869], ["O", 0.0344, 0.6798, 0.8355], ["O", 0.8755, 0.1267, 0.7935], ["Ta", 0.5921, 0.3794, 0.6866], ["O", 0.999, 0.4832, 0.8774], ["O", 0.1288, 0.3384, 0.6123], ["O", 0.8617, 0.8946, 0.9792], ["O", 0.639, 0.1895, 0.8275], ["O", 0.1845, 0.115, 0.775], ["O", 0.8122, 0.6539, 0.7788], ["Hf", 0.956, 0.7805, 0.5224], ["O", 0.2322, 0.5458, 0.856], ["O", 0.4547, 0.1289, 0.9231], ["Ta", 0.7603, 0.0772, 0.8322], ["O", 0.4739, 0.5087, 0.7915], ["Hf", 0.7493, 0.2438, 0.5876], ["O", 0.7179, 0.3379, 0.5214], ["Hf", 0.9413, 0.6985, 0.6242], ["O", 0.9265, 0.4657, 0.5085], ["O", 0.3542, 0.2522, 0.5056], ["O", 0.0977, 0.7796, 0.6571], ["O", 0.7561, 0.5242, 0.9027], ["Hf", 0.1023, 0.6292, 0.9055], ["O", 0.7184, 0.4877, 0.7252], ["Hf", 0.5282, 0.8475, 0.808], ["O", 0.441, 0.3372, 0.6656], ["O", 0.0158, 0.0996, 0.7248], ["O", 0.4641, 0.9202, 0.8676], ["O", 0.1556, 0.3373, 0.7908], ["Ta", 0.3239, 0.4025, 0.5434], ["O", 0.0322, 0.5739, 0.5951], ["Hf", 0.203, 0.9157, 0.6292], ["O", 0.3652, 0.7548, 0.8232], ["O", 0.9082, 0.9299, 0.8409], ["Ta", 0.7584, 0.5117, 0.5379], ["O", 0.9494, 0.2196, 0.5595], ["O", 0.3459, 0.2658, 0.587], ["O", 0.157, 0.8983, 0.8146], ["Hf", 0.1435, 0.6407, 0.6994], ["O", 0.4544, 0.9749, 0.5138], ["O", 0.9641, 0.8502, 0.5854], ["O", 0.698, 0.2971, 0.65], ["Hf", 0.0255, 0.0152, 0.7886], ["O", 0.3164, 0.9294, 0.6782], ["O", 0.1385, 0.1313, 0.4821], ["Ta", 0.2722, 0.8774, 0.8567], ["O", 0.2096, 0.7777, 0.8993], ["O", 0.8262, 0.3593, 0.9791], ["O", 0.5962, 0.6809, 0.8352], ["Hf", 0.6504, 0.673, 0.9041], ["O", 0.9886, 0.9713, 0.5167], ["Hf", 0.411, 0.5872, 0.8508], ["O", 0.9561, 0.6078, 0.6844], ["O", 0.8477, 0.6572, 0.5517], ["Ta", 0.1023, 0.112, 0.915], ["O", 0.595, 0.1377, 0.486], ["Ta", 0.2767, 0.3665, 0.642], ["O", 0.5152, 0.7793, 0.6644], ["Hf", 0.5379, 0.3333, 0.8097], ["O", 0.2206, 0.2665, 0.8965], ["O", 0.3207, 0.7786, 0.502], ["O", 0.7557, 0.7118, 0.6342], ["O", 0.4287, 0.8864, 0.9725], ["Ta", 0.415, 0.8264, 0.7125], ["O", 0.6828, 0.9401, 0.8102], ["Hf", 0.2241, 0.198, 0.8313], ["O", 0.218, 0.2497, 0.6884], ["O", 0.3979, 0.2373, 0.8348], ["O", 0.9197, 0.4447, 0.8011], ["O", 0.6632, 0.073, 0.969], ["Hf", 0.8625, 0.8833, 0.9095], ["O", 0.2937, 0.7171, 0.7236], ["Hf", 0.0936, 0.4964, 0.8152], ["O", 0.0755, 0.5774, 0.7564], ["O", 0.6697, 0.846, 0.9245], ["O", 0.5992, 0.2998, 0.9463], ["O", 0.9635, 0.856, 0.7643], ["O", 0.8361, 0.4177, 0.5867], ["O", 0.4783, 0.4216, 0.8714], ["O", 0.6691, 0.5888, 0.4844], ["O", 0.4401, 0.934, 0.7603], ["Hf", 0.3993, 0.2894, 0.9071], ["O", 0.9851, 0.3546, 0.7199], ["Hf", 0.4384, 0.1369, 0.5504], ["O", 0.3477, 0.9993, 0.5851], ["O", 0.0585, 0.1339, 0.8511], ["Hf", 0.5314, 0.973, 0.928], ["O", 0.4365, 0.4842, 0.5097], ["O", 0.3312, 0.4872, 0.5974], ["O", 0.6396, 0.6309, 0.9739], ["Hf", 0.6335, 0.5895, 0.7751], ["O", 0.2076, 0.0746, 0.9613], ["O", 0.7747, 0.056, 0.8962], ["O", 0.3726, 0.3645, 0.9699], ["O", 0.2526, 0.7929, 0.5867], ["Hf", 0.0191, 0.4099, 0.5681], ["Hf", 0.8985, 0.504, 0.7349], ["O", 0.5876, 0.1843, 0.5771], ["O", 0.8114, 0.2814, 0.8798], ["Ta", 0.9636, 0.0539, 0.5733], ["Ta", 0.9067, 0.7665, 0.8126], ["O", 0.0785, 0.6755, 0.4851], ["O", 0.2239, 0.5005, 0.6761], ["O", 0.5667, 0.5406, 0.6634], ["O", 0.8113, 0.0711, 0.5977], ["O", 0.0218, 0.9684, 0.9164], ["O", 0.977, 0.2022, 0.9461], ["O", 0.8107, 0.7436, 0.8686], ["O", 0.5493, 0.7345, 0.7516], ["O", 0.4735, 0.6549, 0.9066], ["O", 0.5622, 0.3158, 0.744], ["O", 0.1662, 0.4271, 0.5248], ["Ta", 0.832, 0.4351, 0.859], ["Ta", 0.5991, 0.67, 0.6245], ["O", 0.9759, 0.7306, 0.9366], ["O", 0.2547, 0.0412, 0.8744], ["O", 0.174, 0.5501, 0.9546], ["O", 0.6344, 0.5506, 0.5771], ["Ta", 0.1048, 0.2362, 0.7324], ["Hf", 0.7554, 0.219, 0.9398], ["O", 0.6919, 0.444, 0.8196], ["O", 0.5153, 0.7603, 0.576], ["O", 0.0899, 0.0495, 0.613]]}, "definitions": "The barrier for holes is the channel's valence edge less the insulator's, and that for electrons is the insulator's conduction edge less the channel's. By our own rule, the glass's valence edge passes over one filled level for every 20 anions, which in oxides usually puts it 0.2 to 0.7 eV under the highest, and with nitrogen can put it further. Its conduction edge passes over up to as many empty levels that are spread over fewer than ten atoms.", "run_times": ["r²SCAN and HSE06 on the channel's crystal in our DFT code (8 atoms): 49 s on 16 vCPUs (AMD EPYC).", "melt, quench and vibrations of the glass with PET-MAD, 6 runs (96 atoms): 2,324 to 2,488 s each on 4 vCPUs (AMD EPYC).", "r²SCAN relaxation of the glass in our DFT code, 6 runs (96 atoms): 133 to 468 s each on 16 vCPUs (AMD EPYC, Intel Xeon).", "levels of the glass in our DFT code, once with HSE06 and twice with dielectric-dependent PBE0, 6 runs (96 atoms): 323 to 641 s each on 16 vCPUs (AMD EPYC, Intel Xeon).", "melt and quench of the insulator on the channel with PET-MAD, 10 runs (212 atoms): 892 to 2,143 s each on 16 vCPUs (AMD EPYC).", "r²SCAN relaxation of the stack in our DFT code, 10 runs (212 atoms): 195 to 753 s each on 16 vCPUs (AMD EPYC, Intel Xeon)."]}